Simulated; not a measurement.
{"formula": "Zn(OH)2", "space_group": "P2_12_12_1", "property": "large polarons", "method": {"name": "r²SCAN, by Fröhlich's model and Feynman's solution of it, from the band masses, the Born charges and the vibrations at Γ", "program": "dft", "known_error": "In our tests on six simple semiconductors and halides, the electrons' coupling lay within 20% of the value that follows from measurements in five (listed by Devreese, arXiv:cond-mat/0004497) and was half of it in CuCl (whose measured phonon we took from memory), and holes, edges of d or f bands and compounds of Pb, Bi or Po weren't tested."}, "notes": ["Masses are in electron masses, at the polar phonons' energy from each band edge, and α is the Fröhlich coupling. The model leaves out short-range forces, which can trap a carrier whatever its α.", "The remaining notes are on the crystal's structure and ground state.", "The gap in r²SCAN is typically 20 to 30% too narrow, by our tests."], "values": {"electron_frohlich_coupling": 2.05, "electron_polaron_binding_meV": 124, "electron_polaron_mass_m_e": 0.65, "hole_frohlich_coupling": 6.0, "hole_polaron_binding_meV": null, "hole_polaron_mass_m_e": null, "mean_longitudinal_polar_phonon_meV": 59}, "structure": {"cell": {"a": 4.834, "b": 5.075, "c": 8.533}, "sites": [["Zn", "4a", 0.0717, 0.1471, 0.1238], ["O", "4a", 0.1155, 0.6176, 0.5789], ["O", "4a", 0.1759, 0.8175, 0.2238], ["H", "4a", 0.0325, 0.1391, 0.8427], ["H", "4a", 0.2487, 0.68, 0.1537]], "relaxed_in": "r²SCAN", "starting_structure": "a measured one, of the deuterated compound, from the Crystallography Open Database"}, "ground_state": {"method": "r²SCAN", "program": "dft", "energy_above_hull_meV_per_atom": 0, "magnetic_order": "none"}, "notes_on_the_results": {"notes": ["ε∞ is 2.58 and ε₀ is 5.08, and 1/ε∞ − 1/ε₀, as a mean over directions, is 0.191. The longitudinal polar modes that screen most lie between 27 and 142 meV. One mean stands for them only roughly.", "Electrons, at Γ: the conductivity mass is 0.44, and α uses ⟨√m⟩² = 0.43. Summed over the polar modes, α is 2.05, and with a mean phonon of 59 meV the length √(ħ/2mω) is 12.2 Å. The polaron is bound by 124 meV, and its mass is 0.65.", "Holes, at Γ: the conductivity mass is 3.7, and α uses ⟨√m⟩² = 3.6. Summed over the polar modes, α is 6.00, and with a mean phonon of 59 meV the length √(ħ/2mω) is 4.2 Å. The polaron is bound by 395 meV, and its mass is 49. With the band's anisotropy, the coupling adds to the polaron's mass, to first order, as α = 7.83 would in a round band. By direction and band, the masses run from about 0.86 to 22 or more, so one mass stands for them only roughly. The polaron's binding and mass count as no value, since so strongly coupled a carrier may well trap itself and hop, which a large polaron's model doesn't describe. Many carriers would lie further from the edge than the band was followed, so the conductivity mass and the polaron's mass are rough.", "Each band within 0.12 eV of an edge is calculated out to 0.4 Å⁻¹ from it, and interpolated smoothly between the calculated directions. The conductivity mass is from the carriers' mean squared speed in those bands, by Boltzmann's weights. Their kT is set to two fifths of the phonons' energy, so that a parabolic band's current would be carried at that energy.", "For the coupling and the range of masses, a band is taken as a parabola in each direction, which understates α and the polaron's mass where it flattens further out. Where it doesn't reach the phonons' energy, the parabola is fitted where it comes nearest to that, and is rough. In the coupling, a split-off band counts by its Boltzmann factor at 300 K, or is left out if it's over 0.04 eV away and flat in some direction. A polaron's mass is the conductivity mass times the factor that Feynman's whole solution gives for the ellipsoid that best fits its band."]}, "run_times": {"this_property": ["r²SCAN DFPT Γ-point phonons, permittivity and Born charges with their ground state (20 atoms, 48 k-points, further k-points of its own for the field's response): 53 s on 16 vCPUs (Intel Xeon).", "r²SCAN single point with band energies (20 atoms, 48 k-points, bands at 56 k-points): 11 s on 16 vCPUs (Intel Xeon).", "Together these used 17 vCPU-minutes."]}}